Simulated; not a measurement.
{"formula": "RbZn(HSeO3)2Cl", "space_group": "P2/c", "property": "Seebeck coefficient against doping and temperature", "of": {"carriers": "electrons"}, "method": {"name": "Boltzmann equation at a constant relaxation time, on HSE06's bands with spin–orbit coupling, as our own script fitted them to its levels and r²SCAN's", "program": "The DFT code and BoltzTraP2 26.3.1", "known_error": "In our only tests with gaps over 1 eV in r²SCAN, on three oxides and TiCoSb, whose gaps reach 2.2 eV, it fell short of all 14 measured coefficients, typically by a third."}, "notes": ["BoltzTraP2 interpolated the bands from 115 k-points that symmetry leaves distinct, and misses further points near the edges by about 3 meV.", "Each mass is that of one parabolic band with as many electrons and the same conductivity or Seebeck coefficient.", "The values without an axis are for grains of all orientations side by side. In so low a symmetry the axes are the conductivity's principal ones, which are found anew at each doping and temperature.", "While one sign of carrier conducts, the coefficient depends on how the relaxation time changes with energy, and not on its length. The second set of values has scattering in proportion to the density of states, which in doped crystals missed measurements by more, nearly always falling short, and sometimes had the wrong sign.", "The highest power factor is sought among the dopings of 10¹⁷ to 10²¹ per cm³ that give the coefficient the carriers' own sign, and leave the Fermi level within 0.5 eV of the gap.", "Doping only moves the Fermi level in the static crystal's bands, which is crude at 10²¹ per cm³. Phonon drag and polarons are left out, and whether the crystal can be so doped or so heated isn't calculated.", "The remaining notes are on the crystal's structure and ground state.", "The gap in r²SCAN is typically 20 to 30% too narrow, by our tests."], "structure": {"cell": {"a": 6.426, "b": 6.157, "c": 10.733, "beta": 103.28}, "sites": [["Rb", "2e", 0, 0.1628, 0.25], ["Zn", "2f", 0.5, 0.5605, 0.25], ["H", "4g", 0.0687, 0.341, 0.589], ["Se", "4g", 0.2954, 0.311, 0.9886], ["Cl", "2f", 0.5, 0.9338, 0.25], ["O", "4g", 0.0326, 0.2155, 0.926], ["O", "4g", 0.2463, 0.4523, 0.1157], ["O", "4g", 0.3135, 0.491, 0.3835]], "relaxed_in": "r²SCAN", "starting_structure": "a measured one from the Crystallography Open Database"}, "values": {"net_doping_per_cm3": [1e+18, 1e+19, 1e+20, 1e+21], "seebeck_coefficient_microvolt_per_K": {"300 K": [-516, -320, -139, -33], "600 K": [-607, -409, -218, -84], "900 K": [-675, -477, -284, -126]}, "seebeck_coefficient_with_scattering_by_density_of_states_microvolt_per_K": {"300 K": [-462, -267, -95, 46], "600 K": [-545, -347, -155, 13], "900 K": [-601, -403, -207, -30]}, "seebeck_coefficient_by_axis_microvolt_per_K": {"best conducting": {"300 K": [-520, -324, -146, -47], "600 K": [-620, -422, -232, -96], "900 K": [-688, -490, -297, -133]}, "second": {"300 K": [-510, -313, -130, -17], "600 K": [-594, -396, -204, -76], "900 K": [-665, -467, -274, -128]}, "third": {"300 K": [-517, -321, -140, -16], "600 K": [-601, -404, -211, -64], "900 K": [-662, -464, -269, -106]}}, "conductivity_over_relaxation_time_1e18_per_ohm_m_s": {"300 K": [0.022, 0.22, 2.1, 10], "600 K": [0.018, 0.18, 1.7, 9.5], "900 K": [0.013, 0.12, 1.2, 8.1]}, "conductivity_over_relaxation_time_by_axis_1e18_per_ohm_m_s": {"best conducting": {"300 K": [0.028, 0.27, 2.7, 17], "600 K": [0.023, 0.23, 2.2, 15], "900 K": [0.018, 0.18, 1.7, 13]}, "second": {"300 K": [0.022, 0.22, 2.1, 7.4], "600 K": [0.016, 0.16, 1.5, 7.2], "900 K": [0.011, 0.11, 1.0, 6.4]}, "third": {"300 K": [0.017, 0.17, 1.7, 6.7], "600 K": [0.014, 0.13, 1.3, 6.4], "900 K": [0.0092, 0.091, 0.86, 5.3]}}, "fermi_level_above_the_conduction_band_bottom_eV": {"300 K": [-0.09, -0.03, 0.05, 0.22], "600 K": [-0.24, -0.12, 0.01, 0.19], "900 K": [-0.43, -0.25, -0.07, 0.15]}, "conductivity_mass_in_electron_masses": {"300 K": [1.3, 1.3, 1.3, 2.7], "600 K": [1.6, 1.6, 1.7, 3.0], "900 K": [2.2, 2.3, 2.4, 3.5]}, "seebeck_mass_in_electron_masses": {"300 K": [1.2, 1.2, 1.2, 1.1], "600 K": [1.2, 1.2, 1.2, 1.5], "900 K": [1.4, 1.4, 1.4, 1.6]}, "highest_power_factor_over_relaxation_time_1e10_W_per_m_K2_s": {"300 K": 4.1, "600 K": 8.5, "900 K": 13}, "doping_at_that_power_factor_per_cm3": {"300 K": 9e+19, "600 K": 2e+20, "900 K": 5e+20}, "seebeck_coefficient_at_that_power_factor_microvolt_per_K": {"300 K": -147, "600 K": -164, "900 K": -160}, "gap_of_these_bands_eV": 5.9}, "ground_state": {"method": "r²SCAN", "program": "dft", "energy_above_hull_meV_per_atom": 0, "magnetic_order": "none"}, "notes_on_the_results": {"notes": ["The bands are r²SCAN's, corrected by a fit to HSE06's own levels at 48 k-points. Near the edges the fit misses a point that is left out of it by about 19 meV, on average.", "The bands have a gap of 5.90 eV, against a gap of 4.92 eV in r²SCAN with spin–orbit coupling.", "Within 0.3 eV of their bottom, the conduction bands have minima at Γ (one valley) and at a point near k = (0.23, 0, −0.03) (2 valleys, 0.26 eV higher). Here k is in the reciprocal axes of the conventional cell. Near the valence band's top the fit misses one of HSE06's own levels by 66 meV. Valleys with a barrier of under 15 meV between them count as one."]}, "run_times": {"this_property": ["r²SCAN+SOC single point with band energies, 6 runs (26 atoms, 24 k-points): from 16 s (bands at 5 k-points) to 33 s (bands at 55 k-points) on 16 vCPUs, summing to 2.4 min.", "Gaussian-process model of a hybrid's correction to the bands, 4 runs: 1 to 2 s each on 4 vCPUs (Intel Xeon), summing to 7 s.", "HSE06+SOC single point with band energies, 6 runs (26 atoms, 12 k-points, light settings): from 50 s (bands at 6 k-points) to 4.0 min (bands at 9 k-points) on 32 vCPUs, summing to 14 min.", "BoltzTraP2, band interpolation and Boltzmann transport (26 atoms, 21 bands, 115 irreducible k-points): 5 s on 4 vCPUs (Intel Xeon).", "BoltzTraP2, band interpolation and search for valleys (26 atoms, 21 bands, 115 irreducible k-points): 2 s on 4 vCPUs (Intel Xeon).", "Together these used 8.2 vCPU-hours."]}}